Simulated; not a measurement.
{"series": "Splitting the dimer of MMe2I, in the gas", "what_changes": "the central atom, M", "about": "These values are gathered from the members' own records, and the series may have further members that aren't given here. A pair of members is compared in the methods that have both. The methods disagree on it if two put it in opposite orders, each by more than any stated margin, and it's otherwise too close to tell if one is within that margin. Signs are counted likewise. A percentage is null where the mean size is within the margin. Agreement between methods doesn't show that they're right.", "quantities": [{"quantity": "the reaction's enthalpy at 298 K, in kJ/mol", "methods_and_checks": ["Single points, in Gaussian bases, on PBE0-D3(BJ) structures, with shared vibrational and spin–orbit terms. CCSD(T) is in a triple-zeta basis, with MP2's correction to quadruple zeta. A member may never have been made. The check that follows covers only the members that are marked as within it. On 20 measured enthalpies of splitting dimers (halides of Li, Na, K, Al, Ga, In, Sn and Fe, and Al2Me6), ωB97M-V is off by a mean of 5 kJ/mol (3.1%), and passes the marks that were set beforehand."], "members": [{"member": "BMe2I", "note": "The dimer is bridged by 2 I.", "ωB97M-V": 3.3, "PBE0-D3(BJ)": 17.0, "r²SCAN-D4": 6.2, "ωB97M(2)": 3.8, "CCSD(T)": 12.7}, {"member": "AlMe2I", "note": "It's within the check. The dimer is bridged by 2 I.", "ωB97M-V": 113.8, "PBE0-D3(BJ)": 121.5, "r²SCAN-D4": 112.7, "ωB97M(2)": 109.6, "CCSD(T)": 112.6}, {"member": "GaMe2I", "note": "It's within the check. The dimer is bridged by 2 I.", "ωB97M-V": 92.1, "PBE0-D3(BJ)": 97.6, "r²SCAN-D4": 93.6, "ωB97M(2)": 93.1, "CCSD(T)": 95.8}, {"member": "InMe2I", "note": "It's within the check. The dimer is bridged by 2 I.", "ωB97M-V": 113.5, "PBE0-D3(BJ)": 114.8, "r²SCAN-D4": 113.6, "ωB97M(2)": 115.0, "CCSD(T)": 116.2}], "agreement": {"margin": 4.0, "all methods": {"on_each_member's_sign": {"agree": 3, "disagree": 0, "too_close_to_tell": 1}, "on_each_pair's_order": {"agree": 5, "disagree": 1}}, "PBE0-D3(BJ) against ωB97M-V": {"on_each_member's_sign": {"agree": 3, "disagree": 0, "too_close_to_tell": 1}, "on_each_pair's_order": {"agree": 5, "disagree": 0, "too_close_to_tell": 1}, "mean_difference": 7.05, "mean_absolute_difference_as_percent_of_the_mean_size": 8.7, "mean_absolute_difference_in_changes_between_members_as_percent_of_their_mean_size": 11.2}, "r²SCAN-D4 against ωB97M-V": {"on_each_member's_sign": {"agree": 3, "disagree": 0, "too_close_to_tell": 1}, "on_each_pair's_order": {"agree": 5, "disagree": 0, "too_close_to_tell": 1}, "mean_difference": 0.85, "mean_absolute_difference_as_percent_of_the_mean_size": 1.7, "mean_absolute_difference_in_changes_between_members_as_percent_of_their_mean_size": 3.8}, "ωB97M(2) against ωB97M-V": {"on_each_member's_sign": {"agree": 3, "disagree": 0, "too_close_to_tell": 1}, "on_each_pair's_order": {"agree": 5, "disagree": 0, "too_close_to_tell": 1}, "mean_difference": -0.3, "mean_absolute_difference_as_percent_of_the_mean_size": 2.2, "mean_absolute_difference_in_changes_between_members_as_percent_of_their_mean_size": 5.0}, "CCSD(T) against ωB97M-V": {"on_each_member's_sign": {"agree": 3, "disagree": 0, "too_close_to_tell": 1}, "on_each_pair's_order": {"agree": 5, "disagree": 0, "too_close_to_tell": 1}, "mean_difference": 3.65, "mean_absolute_difference_as_percent_of_the_mean_size": 5.3, "mean_absolute_difference_in_changes_between_members_as_percent_of_their_mean_size": 9.3}}}]}